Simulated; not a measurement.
{"material": "P-3m1 SiTe₂(0001) on C2/m TaAs₂(20-1)", "family": "joints between two conductors", "design": {"substrate": "TaAs2", "film": "SiTe2", "fit": 1}, "method": "One abrupt interface between two stoichiometric slabs in vacuum, at 0 K, with the film strained to the substrate. Indices are on the axes of each space group's standard setting. Each crystal was relaxed beforehand in r²SCAN+rVV10 in VASP. The learned potential PET-MAD ranked its faces and endings, and with D3 chose the arrangement, and but for magnetic metals and some other magnets set the film's thinning and inner displacements and each slab's far face, which DFT holds as they are. r²SCAN+rVV10 in our DFT code (PAW, 480 eV, dipole correction) relaxed up to 6 Å on each side of the interface, and the same atoms of each slab alone, for up to three pairs of endings. The values are those of the pair with the highest work of separation less the cost of its two cuts, which is the potential's less what the bare slabs gain in DFT.", "check_against_measurements": {"summary": "The works were compared with published values for 30 pairs. The 6 pairs of solid elements, whose values rest on estimated surface energies, were 0.27 J/m² off (root mean square), but the 24 of a metal on a carbide, nitride or boride, mostly measured as liquid drops and then raised by 28% (the median by which the solid metals' calculated surface energies exceed their liquids' measured surface tensions), were 1.3 J/m² too high on average, and their differences hardly beat predicting none (1.15 against 1.26 J/m²). The work functions of 41 faces, nearly all of elements, were 0.31 eV off, and 0.11 eV too low on average. Works between other compounds, and the distance, are unchecked. About a fifth of the library was added after this comparison: most of its magnets, ordered alloys and semimetals, every crystal of over 24 atoms, and those with Pr, Nd or a noble gas.", "properties": {"work of separation": {"bar": "missed, with an error in a change of 1.18 J/m², against a bar of 0.45 and 1.44 for predicting no change", "least_change_taken_as_resolved": "1.45 J/m²"}, "contact potential": {"bar": "missed, with an error in a change of 0.41 eV, against a bar of 0.30 and 0.82 for predicting no change", "least_change_taken_as_resolved": "0.45 eV"}}}, "warnings": ["Nothing tests how far the two crystals would react in time, or whether this interface could be grown. Other faces, endings or oxygen contents can give very different values."], "caution": "Some of these results are doubtful; see the notes after them.", "substrate": {"formula": "TaAs2", "space_group": "C2/m", "lattice_lengths_A": [9.348, 3.406, 7.78], "face": "(20-1)", "cells_in_the_ending": 1, "outer_planes_before_relaxing": "As₂, Ta at 0.8 Å, Ta at 1.9 Å, As₂ at 2.6 Å", "on_the_relaxed_bare_face": "each element's outermost atom lies at a depth of 0.0 Å for As and 0.9 Å for Ta", "bare_work_function_eV": 5.15}, "film": {"formula": "SiTe2", "space_group": "P-3m1", "lattice_lengths_A": [3.786, 3.786, 6.783], "face": "(0001)", "cells_in_the_ending": 1, "outer_planes_before_relaxing": "Te, Si at 1.6 Å", "on_the_relaxed_bare_face": "each element's outermost atom lies at a depth of 0.0 Å for Te and 1.6 Å for Si", "note": "The lattice lengths are the unstrained crystal's, and the bare levels the strained film's.", "bare_work_function_eV": 5.08}, "fit": "13 cells of SiTe₂(0001) on 7 of TaAs₂(20-1), with [2-750] along [102], in 162.2 Å² and 204 atoms; the film is strained by +0.9% and −0.4% in the plane and +0.0% along its normal", "values": {"work_of_separation_J_per_m2": 0.74, "shortest_distance_across_A": 2.7, "contact_potential_eV": -0.08}, "standard_errors": {}, "definitions": {"work_of_separation_J_per_m2": "The energy to part the interface into two relaxed slabs, with the film still strained.", "shortest_distance_across_A": "The shortest distance between an atom of the substrate and one of the film.", "contact_potential_eV": "The film's work function less the substrate's, on the bare faces that join."}, "search": ["the learned potential PET-MAD, with D3's dispersion, relaxed 32 placings, and has a work of separation of 0.86 J/m² for this one", "TaAs₂ ends, before relaxing and in one cell of its face, in As₂, Ta at 0.8 Å, Ta at 1.9 Å, As₂ at 2.6 Å", "SiTe₂ ends, before relaxing and in one cell of its face, in Te, Si at 1.6 Å"], "other_endings": [], "bonding": "shortest distance across 2.70 Å (Te–As, the film's atom first); contacts within 1.17 times their covalent radii and 0.7 Å of both atoms' shortest: Te–As 6.8 per nm² at 2.70–2.94 Å, Te–Ta 4.3 per nm² at 2.91–3.14 Å", "structure": {"cell_A": [[0.0, 13.603, 0.0], [-11.921, -6.801, 0.0], [0.0, 0.0, 38.4]], "symbols": "As As Ta Ta As As As As Ta Ta As As As As Ta Ta As As As As Ta Ta As As As As Ta Ta As As As As Ta Ta As As As As Ta Ta As As As As Ta Ta As As As As Ta Ta As As As As Ta Ta As As As As Ta Ta As As As As Ta Ta As As As As Ta Ta As As As As Ta Ta As As As As Ta Ta As As As As Ta Ta As As As As Ta Ta As As As As Ta Ta As As As As Ta Ta As As As As Ta Ta As As As As Ta Ta As As Te Si Te Te Si Te Te Si Te Te Si Te Te Si Te Te Si Te Te Si Te Te Si Te Te Si Te Te Si Te Te Si Te Te Si Te Te Si Te Te Si Te Te Si Te Te Si Te Te Si Te Te Si Te Te Si Te Te Si Te Te Si Te Te Si Te Te Si Te Te Si Te Te Si Te Te Si Te", "substrate_atoms": 126, "positions_from_the_learned_potential_A": [[-10.22, 6.14, 7.12], [-10.22, 2.38, 7.32], [-8.52, 4.26, 8.0], [-10.22, 0.27, 9.03], [-8.52, 2.21, 9.64], [-10.22, 5.11, 9.9], [-10.22, 0.0, 11.76], [-8.52, 2.89, 11.98], [-10.22, 4.85, 12.58], [-8.52, 0.84, 13.68], [-10.22, 2.79, 14.28], [-8.52, 5.69, 14.51], [-8.53, 0.57, 16.38], [-10.23, 3.46, 16.63], [-8.51, 5.41, 17.22], [-10.22, 1.4, 18.33], [-8.61, 3.35, 18.93], [-10.22, 6.28, 19.06], [-6.81, 6.14, 7.12], [-6.81, 2.38, 7.32], [-5.11, 4.26, 8.0], [-6.81, 0.27, 9.03], [-5.11, 2.21, 9.64], [-6.81, 5.11, 9.9], [-6.81, 0.0, 11.76], [-5.11, 2.89, 11.98], [-6.81, 4.85, 12.58], [-5.11, 0.84, 13.68], [-6.81, 2.79, 14.28], [-5.1, 5.68, 14.49], [-5.12, 0.6, 16.39], [-6.81, 3.48, 16.61], [-5.11, 5.44, 17.14], [-6.84, 1.43, 18.26], [-5.11, 3.39, 18.8], [-6.78, 6.29, 19.04], [-8.51, -0.66, 7.12], [-8.51, -4.42, 7.32], [-6.81, -2.54, 8.0], [-8.52, 7.07, 9.03], [-6.81, 9.01, 9.64], [-8.51, -1.69, 9.9], [-8.52, 6.8, 11.76], [-6.81, 9.7, 11.98], [-8.52, -1.96, 12.58], [-6.81, 7.64, 13.68], [-8.52, -4.01, 14.28], [-6.81, -1.11, 14.51], [-6.84, 7.38, 16.35], [-8.51, -3.33, 16.63], [-6.79, -1.38, 17.22], [-8.51, 8.19, 18.29], [-6.89, -3.48, 18.91], [-8.48, -0.48, 19.09], [-3.41, 6.14, 7.12], [-3.4, 2.38, 7.32], [-1.71, 4.26, 8.0], [-3.41, 0.27, 9.03], [-1.71, 2.21, 9.64], [-3.41, 5.11, 9.9], [-3.41, 0.0, 11.76], [-1.7, 2.89, 11.98], [-3.41, 4.85, 12.58], [-1.7, 0.84, 13.68], [-3.41, 2.79, 14.28], [-1.7, 5.68, 14.5], [-1.71, 0.6, 16.43], [-3.41, 3.47, 16.64], [-1.71, 5.43, 17.18], [-3.42, 1.46, 18.36], [-1.69, 3.39, 18.87], [-3.44, 6.36, 19.02], [-5.11, -0.66, 7.12], [-5.11, 9.18, 7.32], [-3.41, 11.06, 8.0], [-5.11, 7.07, 9.03], [-3.41, 9.01, 9.64], [-5.11, -1.69, 9.9], [-5.11, 6.8, 11.76], [-3.41, 9.7, 11.98], [-5.11, -1.96, 12.58], [-3.41, 7.64, 13.68], [-5.11, 9.6, 14.28], [-3.4, -1.11, 14.5], [-3.39, 7.4, 16.38], [-5.11, 10.29, 16.61], [-3.44, -1.34, 17.19], [-5.14, 8.22, 18.22], [-3.4, 10.17, 18.82], [-5.12, -0.43, 19.08], [-11.92, -0.66, 7.12], [-11.92, -4.42, 7.32], [-10.22, -2.54, 8.0], [-0.0, 0.27, 9.03], [-10.22, -4.59, 9.64], [-11.92, -1.69, 9.9], [-0.0, 0.0, 11.76], [-10.22, -3.91, 11.98], [-11.92, -1.96, 12.58], [-10.22, 7.64, 13.68], [-0.0, 2.79, 14.28], [-10.22, -1.11, 14.52], [-10.23, 7.38, 16.41], [-11.92, -3.34, 16.66], [-10.2, -1.39, 17.25], [-11.92, -5.38, 18.4], [-10.2, -3.46, 18.97], [-0.03, 6.29, 19.06], [-1.7, -0.66, 7.12], [-1.7, 9.18, 7.32], [-0.0, 11.06, 8.0], [-1.7, 7.07, 9.03], [-0.0, 9.01, 9.64], [-1.7, 11.91, 9.9], [-1.7, 6.8, 11.76], [0.0, 9.7, 11.98], [-1.7, 11.65, 12.58], [-0.0, 7.64, 13.68], [-1.7, 9.6, 14.28], [-0.0, 12.49, 14.51], [-0.0, 7.38, 16.42], [-1.72, 10.27, 16.66], [-0.02, 12.23, 17.21], [-1.7, 8.25, 18.39], [-11.92, 3.36, 18.91], [-1.74, -0.47, 19.07], [-0.16, 6.99, 31.28], [-11.47, 2.29, 29.68], [-9.94, 0.72, 28.05], [-0.25, 6.99, 24.6], [-11.5, 2.27, 23.07], [-10.06, 0.81, 21.36], [-2.92, 4.38, 31.28], [-2.3, 6.47, 29.68], [-0.77, 4.91, 28.05], [-2.93, 4.32, 24.73], [-2.41, 6.38, 23.04], [-0.9, 4.73, 21.4], [-11.17, -3.47, 31.28], [-10.56, -1.38, 29.68], [-9.03, -2.94, 28.05], [-11.23, -3.49, 24.64], [-10.73, -1.43, 23.01], [-9.13, -2.87, 21.41], [-5.67, 1.76, 31.28], [-5.05, 3.86, 29.68], [-3.53, 2.29, 28.05], [-5.72, 1.65, 24.69], [-4.97, 3.7, 23.27], [-3.57, 1.92, 21.41], [-2.0, 0.71, 31.28], [-1.39, 2.81, 29.68], [-11.78, -5.56, 28.05], [-1.98, 0.68, 24.68], [-1.44, 2.72, 23.11], [-11.89, -5.57, 21.39], [-10.25, 6.47, 31.28], [-9.64, -5.04, 29.68], [-8.11, 7.0, 28.05], [-10.26, 6.5, 24.58], [-9.76, -4.94, 22.99], [-8.24, 7.22, 21.27], [-8.42, -0.86, 31.28], [-7.81, 1.24, 29.68], [-6.28, -0.32, 28.05], [-8.68, -0.75, 24.84], [-7.85, 1.11, 23.07], [-6.32, -0.93, 21.83], [-4.75, -1.9, 31.28], [-4.14, 0.19, 29.68], [-2.61, -1.37, 28.05], [-4.58, -1.91, 25.11], [-4.16, 0.03, 23.2], [-2.64, 11.95, 21.51], [-1.08, 10.65, 31.28], [-0.47, 12.75, 29.68], [-10.86, 4.38, 28.05], [-1.02, 10.63, 24.74], [-0.54, 12.7, 23.05], [-10.9, 4.32, 21.37], [-9.33, 2.81, 31.28], [-8.72, 4.9, 29.68], [-7.19, 3.34, 28.05], [-9.33, 2.82, 24.58], [-8.83, 4.93, 23.11], [-6.95, 2.76, 20.97], [-7.5, 9.08, 31.28], [-6.89, -2.42, 29.68], [-5.36, 9.62, 28.05], [-7.52, 9.06, 24.56], [-6.81, -2.21, 23.97], [-5.21, 9.32, 20.91], [-3.83, 8.04, 31.28], [-3.22, 10.13, 29.68], [-1.69, 8.57, 28.05], [-3.91, 7.94, 24.61], [-3.16, 10.11, 23.41], [-1.8, 8.43, 21.4], [-6.58, 5.42, 31.28], [-5.97, 7.52, 29.68], [-4.44, 5.95, 28.05], [-6.63, 5.43, 24.5], [-5.99, 7.48, 22.88], [-4.48, 5.61, 21.45]], "relaxed_positions_A": [[-10.22, 6.14, 7.12], [-10.22, 2.38, 7.32], [-8.52, 4.26, 8.0], [-10.22, 0.27, 9.03], [-8.52, 2.21, 9.64], [-10.22, 5.11, 9.9], [-10.22, 0.0, 11.76], [-8.52, 2.89, 11.98], [-10.22, 4.85, 12.58], [-8.52, 0.84, 13.68], [-10.22, 2.79, 14.28], [-8.52, 5.68, 14.5], [-8.53, 0.55, 16.39], [-10.23, 3.44, 16.65], [-8.51, 5.41, 17.2], [-10.21, 1.37, 18.35], [-8.59, 3.32, 18.94], [-10.22, 6.23, 19.08], [-6.81, 6.14, 7.12], [-6.81, 2.38, 7.32], [-5.11, 4.26, 8.0], [-6.81, 0.27, 9.03], [-5.11, 2.21, 9.64], [-6.81, 5.11, 9.9], [-6.81, 0.0, 11.76], [-5.11, 2.89, 11.98], [-6.81, 4.85, 12.58], [-5.11, 0.84, 13.68], [-6.81, 2.79, 14.28], [-5.11, 5.68, 14.49], [-5.11, 0.58, 16.4], [-6.82, 3.44, 16.64], [-5.11, 5.42, 17.17], [-6.84, 1.4, 18.28], [-5.13, 3.37, 18.88], [-6.79, 6.23, 19.08], [-8.51, -0.66, 7.12], [-8.51, -4.42, 7.32], [-6.81, -2.54, 8.0], [-8.52, 7.07, 9.03], [-6.81, 9.01, 9.64], [-8.51, -1.69, 9.9], [-8.52, 6.8, 11.76], [-6.81, 9.7, 11.98], [-8.52, -1.96, 12.58], [-6.81, 7.64, 13.68], [-8.52, -4.01, 14.28], [-6.81, -1.11, 14.51], [-6.83, 7.35, 16.36], [-8.5, -3.35, 16.65], [-6.8, -1.37, 17.22], [-8.5, 8.16, 18.31], [-6.86, -3.51, 18.94], [-8.5, -0.55, 19.13], [-3.41, 6.14, 7.12], [-3.4, 2.38, 7.32], [-1.71, 4.26, 8.0], [-3.41, 0.27, 9.03], [-1.71, 2.21, 9.64], [-3.41, 5.11, 9.9], [-3.41, 0.0, 11.76], [-1.7, 2.89, 11.98], [-3.41, 4.85, 12.58], [-1.7, 0.84, 13.68], [-3.41, 2.79, 14.28], [-1.7, 5.68, 14.5], [-1.7, 0.6, 16.43], [-3.41, 3.45, 16.66], [-1.71, 5.41, 17.2], [-3.42, 1.44, 18.38], [-1.69, 3.38, 18.95], [-3.44, 6.34, 19.05], [-5.11, -0.66, 7.12], [-5.11, 9.18, 7.32], [-3.41, 11.06, 8.0], [-5.11, 7.07, 9.03], [-3.41, 9.01, 9.64], [-5.11, -1.69, 9.9], [-5.11, 6.8, 11.76], [-3.41, 9.7, 11.98], [-5.11, -1.96, 12.58], [-3.41, 7.64, 13.68], [-5.11, 9.6, 14.28], [-3.4, -1.11, 14.51], [-3.4, 7.38, 16.4], [-5.12, 10.27, 16.64], [-3.42, -1.34, 17.22], [-5.15, 8.2, 18.23], [-3.44, 10.14, 18.86], [-5.11, -0.46, 19.12], [-11.92, -0.66, 7.12], [-11.92, -4.42, 7.32], [-10.22, -2.54, 8.0], [-0.0, 0.27, 9.03], [-10.22, -4.59, 9.64], [-11.92, -1.69, 9.9], [0.0, 0.0, 11.76], [-10.22, -3.91, 11.98], [-11.92, -1.96, 12.58], [-10.22, 7.64, 13.68], [0.0, 2.79, 14.28], [-10.22, -1.12, 14.51], [-10.23, 7.38, 16.42], [-11.92, -3.36, 16.67], [-10.2, -1.4, 17.23], [-11.92, -5.39, 18.4], [-10.19, -3.47, 18.98], [-0.03, 6.25, 19.08], [-1.7, -0.66, 7.12], [-1.7, 9.18, 7.32], [-0.0, 11.06, 8.0], [-1.7, 7.07, 9.03], [-0.0, 9.01, 9.64], [-1.7, 11.91, 9.9], [-1.7, 6.8, 11.76], [0.0, 9.7, 11.98], [-1.7, 11.65, 12.58], [0.0, 7.64, 13.68], [-1.7, 9.6, 14.28], [-0.0, 12.48, 14.5], [-0.0, 7.38, 16.43], [-1.72, 10.26, 16.67], [-0.01, 12.22, 17.21], [-1.71, 8.23, 18.4], [-11.92, 3.36, 18.95], [-1.72, -0.51, 19.12], [-0.2, 7.06, 31.49], [-11.51, 2.36, 29.88], [-9.98, 0.79, 28.26], [-0.28, 7.04, 24.6], [-11.57, 2.28, 23.02], [-10.07, 0.84, 21.38], [-2.95, 4.45, 31.49], [-2.34, 6.54, 29.88], [-0.81, 4.98, 28.26], [-2.93, 4.41, 24.78], [-2.41, 6.4, 22.98], [-0.88, 4.74, 21.42], [-11.2, -3.4, 31.49], [-10.59, -1.31, 29.88], [-9.06, -2.87, 28.26], [-11.26, -3.42, 24.62], [-10.71, -1.37, 23.01], [-9.11, -2.85, 21.42], [-5.7, 1.83, 31.49], [-5.09, 3.93, 29.88], [-3.56, 2.36, 28.26], [-5.69, 1.7, 24.77], [-5.07, 3.85, 23.51], [-3.61, 1.92, 21.39], [-2.03, 0.78, 31.49], [-1.42, 2.88, 29.88], [-11.81, -5.49, 28.26], [-1.99, 0.73, 24.68], [-1.49, 2.76, 23.1], [-11.92, -5.56, 21.39], [-10.29, 6.54, 31.49], [-9.67, -4.97, 29.88], [-8.15, 7.07, 28.26], [-10.32, 6.59, 24.61], [-9.8, -4.92, 22.95], [-8.25, 7.24, 21.3], [-8.45, -0.79, 31.49], [-7.84, 1.31, 29.88], [-6.31, -0.25, 28.26], [-8.7, -0.68, 24.92], [-7.82, 1.16, 23.17], [-6.36, -0.95, 21.89], [-4.78, -1.83, 31.49], [-4.17, 0.26, 29.88], [-2.64, -1.3, 28.26], [-4.66, -1.78, 25.31], [-4.17, 0.05, 23.19], [-2.73, 11.91, 21.61], [-1.12, 10.72, 31.49], [-0.5, 12.82, 29.88], [-10.9, 4.46, 28.26], [-1.03, 10.7, 24.81], [-0.59, 12.71, 23.06], [-10.97, 4.34, 21.41], [-9.37, 2.88, 31.49], [-8.76, 4.97, 29.88], [-7.23, 3.41, 28.26], [-9.41, 2.85, 24.62], [-8.85, 4.98, 23.22], [-6.94, 2.74, 20.99], [-7.54, 9.15, 31.49], [-6.92, -2.35, 29.88], [-5.39, 9.69, 28.26], [-7.53, 9.07, 24.55], [-6.83, -2.17, 24.07], [-5.18, 9.26, 20.94], [-3.87, 8.11, 31.49], [-3.26, 10.2, 29.88], [-1.73, 8.64, 28.26], [-3.89, 7.96, 24.62], [-3.28, 10.3, 23.69], [-1.86, 8.45, 21.36], [-6.62, 5.49, 31.49], [-6.01, 7.59, 29.88], [-4.48, 6.02, 28.26], [-6.7, 5.54, 24.69], [-5.96, 7.49, 22.9], [-4.5, 5.52, 21.47]], "largest_force_eV_per_A": 0.062}, "notes_on_the_results": {"warnings": ["TaAs₂ has few states at its Fermi level, which its faces, strain or doping can therefore move, and it's calculated without spin–orbit coupling."]}, "run_times": ["structure search with the learned potential PET-MAD and D3 (204 atoms): 340 s on 16 vCPUs (AMD EPYC).", "r²SCAN+rVV10 relaxation of a slab in our DFT code, 3 runs (78 to 204 atoms): 129 to 1,886 s each on 16 vCPUs (Intel Xeon).", "r²SCAN+rVV10 single point of a slab in our DFT code (204 atoms): 337 s on 60 vCPUs (AMD EPYC).", "r²SCAN+rVV10 single point of a slab in our DFT code, 2 runs (78 to 126 atoms): 208 to 628 s each on 16 vCPUs (Intel Xeon)."]}